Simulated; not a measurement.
{"fragment": "cyclo[C(CHC)CHCHCHCH]", "formula": "C7H5", "face": "Mo(110)", "about": "Part of a network of reactions for the thermal atomic layer deposition of Mo on itself. The slab was cut from the crystal at rev-vdW-DF2's lattice (a = 3.149 Å), and is 6.7 Å thick, with its lowest 50% of atoms held. In rev-vdW-DF2's tests of this slab with Cl, CO and an adatom, a finer k-mesh than the energies' moved an energy of adsorption by up to 0.03 eV (1.5%), a wider cell (where the site was the same) by 0.02 eV (0.8%), and more held layers by 0.02 eV (0.9%), where the percentages are of those energies' mean size. ", "method": "Plane-wave PAW DFT. rev-vdW-DF2 made the structures and vibrations, from starts that learned potentials proposed, and r²SCAN+rVV10, optB88-vdW and RPBE are single points on those structures. optB88-vdW is close kin to rev-vdW-DF2, so their agreement shows little, and RPBE has no dispersion, so it binds large fragments too weakly. A star marks what is adsorbed. Each fragment is alone in its cell on a clean face, where a film that grows is crowded and rough. Energies are electronic, with no zero-point energy unless they say so. The slab is Mo64, with its lowest 32 atoms held, in a cell of 1.12 nm² by 22.5 Å, with a dipole correction. Its k-mesh is 2×2 shifted for structures and 3×3 for energies, which are extrapolated from a Gaussian smearing of 0.2 eV. Each energy had a search for lower electronic states. rev-vdW-DF2's also tested for a magnet, and the other methods have spin only where it found one. Free molecules and solids were relaxed in rev-vdW-DF2 too, in cells and meshes of their own, and each method has one cutoff for them and the slab. Atoms count as bonded within 1.22 times the sum of their covalent radii plus 0.1 Å, and hollows of different stacking aren't told apart. Wavenumbers are with the slab held still, so by the reduced mass the stretch of a bond to one of its atoms is too low, by up to about half where that atom is much the lighter.", "search": "The learned potential PET-MAD relaxed 112 starts, which were made by docking it at random sites. It then tried 96 changes to the lowest. Another learned potential relaxed 144 more starts. DFT relaxed 5 of the proposed structures.", "known_errors": ["Against 9 binding energies of H, O and small molecules on Ru, Rh and Ir, derived from measurements, the mean absolute error was 0.33 eV (29% of the mean size) in rev-vdW-DF2, 0.49 (43%) in r²SCAN+rVV10, 0.33 (29%) in optB88-vdW and 0.29 (25%) in RPBE. In rev-vdW-DF2, all of them were too strong. RPBE's error is mostly that of NH₃ and two alkanes, which it binds too weakly or not at all. In rev-vdW-DF2, 7 differences between them of over 0.2 eV (0.61 on average) were 25% off, and 100% had the right sign. So rev-vdW-DF2 missed our pass mark (0.2 eV and 25%, with differences under 50% off and 85% right in sign). Trends between faces are barely tested. No measured case had a halogen, a precursor or a large ligand, or was on Mo or a compound.", "A random 75 early fragments were searched again, about three times as hard and from another seed. In rev-vdW-DF2 that found a state over 0.1 eV lower (3% of a mean formation energy) in 6 of them, by at most 0.8 eV. The larger ones among them had had about 50 to 65 starts on PET-MAD, where later ones have 112."], "first_starts_that_became_something_else_on_PET-MAD": {"cyclo[CCCHCHCH]* + CHC* + H*": 5, "cyclo[C(CHC)CHCCHCH]* + H*": 3, "cyclo[C(CHC)CCHCHCH]* + H*": 3, "cyclo[C(CCH)CHCHCHCH]*": 1, "others": 2}, "formation_energy_eV": {"reaction": "7 CH4(g) → cyclo[C(CHC)CHCHCHCH]* + 11.5 H2(g)", "rev-vdW-DF2": 5.25, "r²SCAN+rVV10": 6.03, "optB88-vdW": 5.42, "RPBE": 7.74, "range": "2.49 eV, 41% of their mean size (0.78 eV without RPBE)", "signs": "agree"}, "in_rev-vdW-DF2": {"bonded": "C to 3 Mo; C to 2 Mo (×3); C to 1 Mo (×3)", "bonds_to_the_slab_Å": {"C1–Mo(s)": [2.09, 2.15, 2.15], "C2–Mo(s)": [2.4, 2.55], "C4–Mo(s)": [2.23], "C5–Mo(s)": [2.37, 2.53], "C7–Mo(s)": [2.32, 2.51], "C9–Mo(s)": [2.22], "C11–Mo(s)": [2.46]}, "own_bonds_Å": {"C1–C2": 1.45, "C2–C4": 1.46, "C4–C5": 1.49, "C5–C7": 1.5, "C7–C9": 1.47, "C4–C11": 1.44, "C9–C11": 1.46}, "bader_charge_e": -1.87, "bader_charges_e": {"C1": -0.85, "C2": -0.19, "C4": -0.14, "C5": -0.3, "C7": -0.27, "C9": -0.2, "C11": -0.17}, "work_function_eV": {"clean": 4.84, "with_it": 4.25}, "d_band_centre_of_the_bonded_atoms_when_clean_eV": -0.21, "largest_move_of_a_slab_atom_Å": 0.22, "wavenumbers_cm-1": "131 155 202 277 287 333 388 413 454 524 561 573 645 674 718 740 779 795 860 879 900 951 1011 1095 1123 1154 1221 1240 1266 1290 1363 2948 2960 3048 3062 3081", "poses_and_their_eV_above_it_on_the_structures_mesh": [["C to 3 Mo; C to 2 Mo (×3); C to 1 Mo (×3)", 0.0], ["C to 3 Mo; C to 1 Mo (×4); C to 2 Mo (×2)", 0.11], ["C to 3 Mo; C to 2 Mo (×4); C to 1 Mo (×2)", 0.15], ["C to 3 Mo; C to 1 Mo (×4); C to 2 Mo (×2)", 0.18], ["C to 4 Mo; C to 2 Mo (×4); C to 1 Mo (×2)", 0.18]], "structure_Å": "C1 0.00 0.00 1.34; C2 1.26 -0.29 2.01; H3 1.76 0.44 2.66; C4 1.66 -1.68 2.16; C5 0.68 -2.79 1.99; H6 -0.24 -2.73 2.59; C7 1.50 -4.05 2.11; H8 1.09 -4.93 2.60; C9 2.90 -3.68 2.36; H10 3.55 -4.27 3.01; C11 2.98 -2.22 2.31; H12 3.83 -1.66 2.70; Mo(s) -0.55 -1.66 0.10; Mo(s) -1.39 0.99 0.14; Mo(s) 1.34 1.03 0.01; Mo(s) 2.36 -1.49 0.05; Mo(s) 0.46 -4.10 0.03; Mo(s) 3.15 -4.18 0.21"}, "run_times": ["a search for a fragment's poses with the learned potential PET-MAD (76 atoms): 434 s on 16 vCPUs (AMD EPYC).", "relaxations with a learned potential, and not DFT (76 atoms): 25 s on one shared H100.", "rev-vdW-DF2 relaxation of a slab, 6 runs (64 to 76 atoms): 29 to 172 s each on 16 vCPUs (AMD EPYC, Intel Xeon).", "rev-vdW-DF2 single point on a slab, with a search for lower electronic states, 3 runs (64 to 76 atoms): 19 to 369 s each on 16 vCPUs (AMD EPYC).", "r²SCAN+rVV10 single point on a slab, with a search for lower electronic states, 2 runs (64 to 76 atoms): 123 to 210 s each on 16 vCPUs (AMD EPYC, Intel Xeon).", "optB88-vdW single point on a slab, with a search for lower electronic states, 2 runs (64 to 76 atoms): 37 to 45 s each on 16 vCPUs (AMD EPYC).", "RPBE single point on a slab, with a search for lower electronic states, 2 runs (64 to 76 atoms): 32 to 75 s each on 16 vCPUs (AMD EPYC, Intel Xeon).", "rev-vdW-DF2 force constants of an adsorbate by finite differences in the DFT code, 2 runs (76 atoms): 1,035 to 1,187 s each on 16 vCPUs (AMD EPYC, Intel Xeon)."]}